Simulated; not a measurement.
{"formula": "Zn4Se3S", "space_group": "R3m", "property": "point defect", "of": {"defect": "S on Se's site", "site": ["Se", "3a", 0, 0, 0.8081]}, "method": {"name": "r²SCAN supercell at one k-point, searched from several starting structures in PBEsol, corrected for its size, and set against HSE06's band edges", "program": "VASP 6.6.1, with our DFT code for the band edges and the permittivity, and pydefect 0.10.1 for the correction", "known_error": "This sort of defect wasn't checked systematically, but donors' levels deeper than 0.1 eV were 0.4 eV from measured ones on average, and anion vacancies' 0.6 eV; formation energies were 0.5 eV off for Schottky and Frenkel pairs, nearly all in halides, and a like calculation of neutral oxygen vacancies was 0.8 eV off."}, "notes": ["An electron that might trap itself beside it wasn't sought. Only the nearest neighbours are listed, so longer bonds may be left out. HSE06 often makes so wide a gap too narrow, by a few tenths of an eV or, in the widest, by over 2 eV, so levels may lie further from one edge or both than is given, and one just inside the true gap may be missed. The edges' error also passes into the formation energies of charged states, and of those with a shallow or localised carrier.", "The remaining notes are on the crystal's structure and ground state.", "The gap in r²SCAN is typically 20 to 30% too narrow, by our tests."], "caution": "Some of these results are doubtful; see the notes after them.", "values": {"host_band_gap_eV": 2.47, "stable_charges": [0], "transition_levels": [], "formation_energy_with_fermi_level_at_valence_band_top_eV": {"0": 0.07}, "formation_energy_with_fermi_level_in_mid_gap_eV": 0.07, "growth_for_these_energies": {"favours_the_defect": "most", "chemical_potentials_from_elements_at_0_K_eV": {"S": -1.96, "Se": -1.7}, "in_equilibrium_with": ["the phases into which the crystal would decompose, in its place", "solid ZnS from the Materials Project", "solid ZnSe from the Materials Project"]}}, "structure": {"cell": {"a": 3.957, "c": 38.791}, "sites": [["Zn", "3a", 0, 0, 0], ["Zn", "3a", 0, 0, 0.2482], ["Zn", "3a", 0, 0, 0.4966], ["Zn", "3a", 0, 0, 0.7448], ["Se", "3a", 0, 0, 0.3114], ["Se", "3a", 0, 0, 0.5598], ["Se", "3a", 0, 0, 0.8081], ["S", "3a", 0, 0, 0.0602]], "relaxed_in": "r²SCAN", "starting_structure": "a calculated one from the Alexandria database"}, "ground_state": {"method": "r²SCAN", "program": "our DFT code", "energy_above_hull_meV_per_atom": 9, "magnetic_order": "none"}, "notes_on_the_results": {"notes": ["Charges from +2 to −2 were calculated, in a supercell of 56 atoms whose images lie 10.5 Å apart. There, at one mean-value k-point, away from Γ, VASP relaxed 19 defect structures with PBEsol, and then, with r²SCAN, the best at each charge that the defect held. A relaxation stops, often at its first step in the second functional, once it is predicted to gain under 4 meV more in the first or 8 meV in the second, and that gain is counted. One that runs out of steps may have up to 50 meV left. The size correction (after Kumagai and Oba) uses a static permittivity of 9.2 to 9.3 by axis. Of three sites it is on the one that is lowest at a charge of 0, by 0.00 and 0.00 eV in PBEsol. Its other charges were started only there, and on another site its levels may differ.", "Aligned by the mean electrostatic potential, HSE06's valence-band top lies 0.35 eV below r²SCAN's, and its conduction-band bottom 0.22 eV above r²SCAN's, whose gap is 1.91 eV with the supercell's settings. Unless it is said below, a deep level stays put while those edges move, so its depth changes by that edge's shift.", "The defect is neutral at every Fermi level, with no level in the gap.", "At a charge of 0, it has 4 Zn at 2.34 to 2.37 Å, where Se had 4 Zn at 2.44 Å.", "These energies put the crystal 9 meV per atom above its competing phases of other formulas, which is within the functional's error, so it is taken as level with them, which narrows the chemical potentials' range or fixes them.", "With the Fermi level at the valence-band top, the formation energy is 1.56 eV at a charge of +2 and 3.67 eV at −1. By these runs those charges are never stable, and in a larger cell the defect may not keep them."]}, "run_times": {"this_property": ["Our DFT code, r²SCAN single point (8 atoms, 64 k-points): 6 s on 4 vCPUs (Intel Xeon Platinum 8488C).", "Our DFT code, HSE06 single point (8 atoms, 64 k-points): 29 s on 16 vCPUs (AMD EPYC).", "Our DFT code, r²SCAN single point with band energies (8 atoms, 121 k-points, bands at 4 k-points): 11 s on 4 vCPUs (Intel Xeon Platinum 8488C).", "Our DFT code, r²SCAN DFPT Γ-point phonons, permittivity and Born charges with their ground state (8 atoms, 100 k-points, further k-points of its own for the field's response): 3.2 min on 4 vCPUs (AMD EPYC 7R32).", "pydefect, finite-size charge corrections, 15 runs: 2 to 3 s each on 4 vCPUs (AMD EPYC), summing to 37 s.", "Its runs, timed or not, include those on the perfect crystal, and any on an element, but not those behind its hull of competing phases."]}}